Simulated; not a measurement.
{"reaction": "Sn(tBu)4 → SnH(tBu)3 + Me2C=CH2", "what": "β-Hydride elimination from tBu in tetrakis(tert-butyl)tin, in the gas", "ligands": {"tBu": "tert-butyl"}, "about": "Each species is calculated as one uncharged molecule in vacuum, in its lowest form found, whatever its form in a real solid, liquid or vapour. Molecules are chosen to fill series, and some have never been made.", "series": ["β-Hydride elimination from tBu in M(tBu)4, in the gas", "β-Hydride elimination from X in SnX4, in the gas", "β-Hydride elimination from tBu in Sn(tBu)Z3, in the gas"], "method": {"program": "The DFT code, in Gaussian basis sets, with all electrons and scalar relativity (X2C).", "structures": "Shapes, conformers and spins were searched with the learned potential OrbMol-v2. The lowest few of each spin were then relaxed in PBE0-D3(BJ), which also gave the harmonic vibrations. That used x2c-TZVPPall on C and H, and the energies' basis on other atoms.", "energies": "Single points on those structures, each with a search for lower electronic states, in x2c-TZVPPall (quadruple zeta from K on) with added diffuse functions, and with no counterpoise correction. Open shells are unrestricted, and so is a singlet where that lowers it. Each species has the spin that is lowest in ωB97M-V, which is the main method. ωB97M(2) is a double hybrid.", "thermal_terms": "An ideal gas at 1 bar, of rigid rotors with PBE0-D3(BJ)'s unscaled harmonic vibrations. The entropy of modes under about 100 cm⁻¹ is damped by Grimme's formula. Only one conformer counts, so entropies and free energies of floppy molecules are rough. All the methods share these terms, and the spin–orbit shift.", "charges_and_bond_orders": "Intrinsic charges and spin populations come from the DFT code's own form of intrinsic atomic orbitals, and bond orders are Wiberg–Mayer indices in similar orbitals.", "spin_orbit_coupling": "Its shift is that of self-consistent two-component PBE0, in a triple-zeta basis with spin–orbit core potentials on heavy atoms. A light degenerate radical has its first-order lowering instead, and a free F, Cl or Br atom has its hydride's shift plus that lowering (an atom's from the DFT code's built-in PBE atom)."}, "check_against_measurements": "This kind of step is unchecked, as the check had no such case. On 16 measured enthalpies of reductive elimination (of H2, CH4, SiH4 or a halogen, mostly from groups 13 and 14), ωB97M-V is off by a mean of 11 kJ/mol (3.7%), and passes the marks that were set beforehand.", "check_of_the_search": "Of 139 random reactions that were searched again, with 2.5 times the effort and other random starts, 0 of 263 species and 2 of 32 saddles came out over 4 kJ/mol lower. The largest fall in a barrier was 41 kJ/mol (13%). The reaction enthalpies moved by a mean of 0.1 kJ/mol (0.04%). That leaves out 1 whose repeat hadn't ended.", "products_less_reactants": {"enthalpy_at_298_K_kJ_per_mol": {"ωB97M-V": 77.9, "PBE0-D3(BJ)": 82.2, "r²SCAN-D4": 71.5, "ωB97M(2)": 79.8}, "agreement": "The 4 values agree on its sign. They span 11 kJ/mol, or 14% of ωB97M-V's.", "its_parts_kJ_per_mol": {"ωB97M-V electronic energy": 95.7, "spin–orbit shift": 0.0, "PBE0-D3(BJ) zero-point energy": -19.6, "heating to 298 K": 1.8}, "PBE0-D3(BJ)_entropy_at_298_K_J_per_mol_K": 209, "ωB97M-V_Gibbs_energy_at_1_bar_kJ_per_mol": {"298 K": 16, "500 K": -26, "700 K": -66}, "D3(BJ)_dispersion's_part_of_PBE0's_value_kJ_per_mol": 36.0}, "barrier": {"path": "One step, in the reactant's spin, in which a hydrogen moves from the ligand's β carbon to the centre, through a four-membered ring. No other mechanism was searched, and one may be faster.", "search": "It's the lowest found in 40 tries with the learned potential OrbMol-v2, refined in PBE0-D3(BJ). It was followed downhill to both sides in PBE0-D3(BJ) too.", "check_against_measurements": "This reaction counts as unchecked, as the check had too few cases like it. A check on 9 measured activation energies (of β-hydride elimination from alkyls of B, Al and Ga, and of the decay of SiH4, Si2H6 and GeH4) missed its marks, as only 5 gave a saddle in PBE0. With ωB97M-V added for such saddles, 9 of the same cases give one, and ωB97M-V is off by a mean of 10 kJ/mol (6.3%), and most on Si2H6, whose saddle lies under its products. Its changes between like molecules are 83% off, and too few are clear for a verdict.", "from_the_separate_reactants_to_the_saddle_without_tunnelling": {"enthalpy_at_298_K_kJ_per_mol": {"ωB97M-V": 348.0, "PBE0-D3(BJ)": 328.4, "r²SCAN-D4": 313.5, "ωB97M(2)": 350.6}, "agreement": "The 4 values agree on its sign. They span 37 kJ/mol, or 11% of ωB97M-V's.", "its_parts_kJ_per_mol": {"ωB97M-V electronic energy": 366.7, "spin–orbit shift": 0.1, "PBE0-D3(BJ) zero-point energy": -19.9, "heating to 298 K": 1.2}, "PBE0-D3(BJ)_entropy_at_298_K_J_per_mol_K": 32, "ωB97M-V_Gibbs_energy_at_1_bar_kJ_per_mol": {"298 K": 339, "500 K": 334, "700 K": 329}, "D3(BJ)_dispersion's_part_of_PBE0's_value_kJ_per_mol": 2.1}, "saddle_in_PBE0-D3(BJ)": {"imaginary_wavenumber_cm⁻¹": 1112, "breaking": [{"bond": "C–H", "length_Å": 1.607, "order": 0.32}, {"bond": "Sn–C", "length_Å": 2.715, "order": 0.22}], "forming": [{"bond": "Sn–H", "length_Å": 1.903, "order": 0.36}], "moving_hydrogen's_intrinsic_charge_e": -0.18, "centre's_intrinsic_charge_e": 1.04, "atoms_Å": "Sn 0.000 0.000 0.000; C -1.452 -0.846 2.080; C -0.132 -1.007 2.518; C 0.412 -2.409 2.582; C 0.391 -0.048 3.553; H -2.024 -1.720 1.784; H -2.062 -0.049 2.496; H -1.778 -0.195 0.648; H -0.001 -3.045 1.794; H 1.500 -2.457 2.496; H 0.163 -2.882 3.544; H 1.458 0.165 3.456; H -0.134 0.910 3.517; H 0.249 -0.453 4.567; C 0.994 2.782 1.050; C -0.141 2.207 0.218; C -1.472 2.573 0.852; C -0.077 2.782 -1.194; H 1.971 2.604 0.599; H 0.871 3.871 1.129; H 1.012 2.380 2.063; H -2.319 2.170 0.295; H -1.575 3.666 0.880; H -1.547 2.214 1.880; H -0.902 2.435 -1.819; H 0.858 2.541 -1.704; H -0.147 3.877 -1.146; C 2.749 0.282 -1.262; C 2.190 -0.578 -0.134; C 2.963 -0.278 1.137; C 2.349 -2.048 -0.486; H 2.731 1.346 -1.018; H 2.226 0.143 -2.208; H 3.801 0.013 -1.434; H 2.634 -0.891 1.972; H 2.888 0.767 1.437; H 4.028 -0.495 0.970; H 1.867 -2.307 -1.429; H 3.417 -2.283 -0.596; H 1.950 -2.704 0.287; C -2.270 -0.255 -2.077; C -0.948 -0.957 -1.820; C -1.225 -2.409 -1.456; C -0.092 -0.878 -3.073; H -2.134 0.770 -2.430; H -2.833 -0.793 -2.852; H -2.891 -0.223 -1.177; H -1.862 -2.484 -0.570; H -1.759 -2.907 -2.277; H -0.312 -2.978 -1.268; H 0.127 0.154 -3.358; H -0.632 -1.336 -3.915; H 0.853 -1.412 -2.977"}}, "rates": {"method": "Transition-state theory for this one path, with no tunnelling or recrossing. It's capped where the step or its reverse would outrun the collisions of hard spheres 5 Å across. It's the forward rate alone, in the high-pressure limit, so a small molecule at a reactor's pressure can be far slower, and a surface far faster. The rates aren't checked against measurements, and an error of 10 kJ/mol changes one 8-fold at 300 °C. The methods share their entropies, whose error can be tenfold too, and isn't in the spread.", "200 °C": {"log10_of_the_rate_per_s": {"ωB97M-V": -23.9, "PBE0-D3(BJ)": -21.7, "r²SCAN-D4": -20.1, "ωB97M(2)": -24.2}, "spread_across_methods_in_powers_of_ten": 4.1, "in_ωB97M-V": {"set_by": "the saddle", "ΔH_kJ_per_mol": 348, "log10_of_the_prefactor_of_exp(−ΔH/RT)_per_s": 14.5}}, "300 °C": {"log10_of_the_rate_per_s": {"ωB97M-V": -17.2, "PBE0-D3(BJ)": -15.4, "r²SCAN-D4": -14.0, "ωB97M(2)": -17.4}, "spread_across_methods_in_powers_of_ten": 3.4, "in_ωB97M-V": {"set_by": "the saddle", "ΔH_kJ_per_mol": 348, "log10_of_the_prefactor_of_exp(−ΔH/RT)_per_s": 14.6}}, "400 °C": {"log10_of_the_rate_per_s": {"ωB97M-V": -12.4, "PBE0-D3(BJ)": -10.9, "r²SCAN-D4": -9.7, "ωB97M(2)": -12.6}, "spread_across_methods_in_powers_of_ten": 2.9, "in_ωB97M-V": {"set_by": "the saddle", "ΔH_kJ_per_mol": 348, "log10_of_the_prefactor_of_exp(−ΔH/RT)_per_s": 14.6}}}, "species": [{"species": "Sn(tBu)4", "name": "tetrakis(tert-butyl)tin", "formula": "C16H36Sn", "spin": "singlet", "starts_relaxed": {"by the learned potential": 32, "by DFT, until clearly higher": 1}, "in_PBE0-D3(BJ)": {"bonds_to_the_centre": [{"ligand": "tBu", "count": 4, "distances_Å": {"Sn–C": 2.216}, "bond_order": 0.81, "relaxed_force_constant_N_per_m": 166, "ligand's_intrinsic_charge_e": -0.24}], "angles_degrees": {"C–Sn–C": [109, 110]}, "centre's_charge_e": {"intrinsic": 0.95, "Bader": 1.46}, "dipole_moment_D": 0.0, "highest_filled_level_eV": -6.52, "orbital_gap_eV": 6.27, "zero_point_energy_kJ_per_mol": 1273.8, "entropy_at_298_K_J_per_mol_K": 657, "strongest_harmonic_infrared_bands_[cm⁻¹,km/mol]": [[833, 49], [1505, 90], [3001, 881], [3088, 297], [3127, 199]], "atoms_Å": "Sn 0.000 0.000 0.000; C -2.196 -0.909 1.975; C -0.673 -0.869 1.924; C -0.139 -2.288 2.075; C -0.164 -0.025 3.086; H -2.522 -1.310 2.944; H -2.644 0.081 1.867; H -2.619 -1.553 1.203; H -0.465 -2.946 1.267; H 0.952 -2.318 2.111; H -0.504 -2.721 3.016; H 0.925 0.048 3.104; H -0.567 0.990 3.069; H -0.476 -0.479 4.036; C 0.804 2.849 0.893; C -0.280 2.198 0.043; C -1.642 2.541 0.635; C -0.202 2.763 -1.370; H 1.802 2.692 0.481; H 0.639 3.934 0.934; H 0.805 2.482 1.921; H -2.466 2.099 0.072; H -1.786 3.630 0.623; H -1.735 2.217 1.673; H -0.998 2.382 -2.013; H 0.752 2.547 -1.855; H -0.311 3.856 -1.337; C 2.722 0.430 -1.397; C 2.143 -0.466 -0.308; C 2.921 -0.236 0.982; C 2.309 -1.921 -0.730; H 2.691 1.486 -1.124; H 2.204 0.317 -2.351; H 3.777 0.172 -1.566; H 2.595 -0.899 1.785; H 2.840 0.791 1.342; H 3.987 -0.438 0.811; H 1.827 -2.132 -1.685; H 3.377 -2.150 -0.850; H 1.909 -2.618 0.009; C -2.579 -0.242 -1.686; C -1.189 -0.866 -1.657; C -1.330 -2.372 -1.472; C -0.503 -0.597 -2.991; H -2.547 0.831 -1.881; H -3.172 -0.698 -2.490; H -3.125 -0.395 -0.753; H -1.874 -2.627 -0.561; H -1.894 -2.796 -2.314; H -0.365 -2.881 -1.439; H -0.367 0.468 -3.184; H -1.115 -1.002 -3.810; H 0.476 -1.077 -3.057"}}, {"species": "SnH(tBu)3", "name": "tris(tert-butyl)hydridotin", "formula": "C12H28Sn", "spin": "singlet", "starts_relaxed": {"by the learned potential": 32, "by DFT, until clearly higher": 1}, "in_PBE0-D3(BJ)": {"bonds_to_the_centre": [{"ligand": "H", "count": 1, "distances_Å": {"Sn–H": 1.732}, "bond_order": 0.92, "relaxed_force_constant_N_per_m": 198, "ligand's_intrinsic_charge_e": -0.17}, {"ligand": "tBu", "count": 3, "distances_Å": {"Sn–C": 2.199}, "bond_order": 0.82, "relaxed_force_constant_N_per_m": 176, "ligand's_intrinsic_charge_e": -0.23}], "angles_degrees": {"C–Sn–C": [112], "C–Sn–H": [106, 107]}, "centre's_charge_e": {"intrinsic": 0.85, "Bader": 1.45}, "dipole_moment_D": 0.65, "highest_filled_level_eV": -6.61, "orbital_gap_eV": 6.35, "zero_point_energy_kJ_per_mol": 970.9, "entropy_at_298_K_J_per_mol_K": 576, "strongest_harmonic_infrared_bands_[cm⁻¹,km/mol]": [[565, 211], [1843, 198], [3003, 596], [3082, 229], [3115, 104]], "atoms_Å": "Sn 0.000 0.000 0.000; H -0.382 -0.524 1.606; C -2.267 2.037 -0.329; C -0.751 2.058 -0.183; C -0.135 2.748 -1.392; C -0.390 2.818 1.087; H -2.755 1.537 0.512; H -2.650 3.066 -0.362; H -2.589 1.544 -1.248; H 0.953 2.818 -1.318; H -0.520 3.773 -1.475; H -0.373 2.236 -2.327; H 0.689 2.891 1.236; H -0.819 2.351 1.976; H -0.782 3.843 1.032; C 2.662 -1.416 0.438; C 2.187 -0.110 -0.186; C 2.603 -0.055 -1.650; C 2.820 1.053 0.566; H 2.261 -2.293 -0.074; H 2.382 -1.488 1.492; H 3.757 -1.478 0.383; H 2.283 0.870 -2.136; H 2.200 -0.891 -2.226; H 3.697 -0.104 -1.731; H 2.535 1.064 1.621; H 3.914 0.971 0.524; H 2.553 2.020 0.135; C -1.081 -0.800 -2.772; C -1.022 -1.384 -1.367; C -2.434 -1.623 -0.846; C -0.278 -2.712 -1.398; H -0.086 -0.615 -3.184; H -1.589 -1.501 -3.448; H -1.636 0.139 -2.806; H -3.029 -0.709 -0.821; H -2.956 -2.336 -1.498; H -2.429 -2.045 0.162; H 0.730 -2.613 -1.807; H -0.818 -3.425 -2.036; H -0.196 -3.162 -0.405"}}, {"species": "Me2C=CH2", "name": "isobutene", "formula": "C4H8", "smiles": "C=C(C)C", "spin": "singlet"}], "run_times": ["search over shapes, conformers and spins, with the learned potential OrbMol-v2, 3 runs (12 to 53 atoms): 18 to 478 s each on 4 vCPUs (AMD EPYC, Intel Xeon).", "PBE0-D3(BJ) relaxations and vibrations, in the DFT code (53 atoms): 360 s on 32 vCPUs (AMD EPYC).", "single points in four functionals, with PBE0's charges and bond orders, in the DFT code, 2 runs (53 atoms): 349 to 475 s each on 32 vCPUs (AMD EPYC, Intel Xeon).", "PBE0-D3(BJ) relaxations and vibrations, in the DFT code (41 atoms): 464 s on 16 vCPUs (AMD EPYC).", "single points in four functionals, with PBE0's charges and bond orders, in the DFT code (41 atoms): 299 s on 16 vCPUs (AMD EPYC).", "PBE0-D3(BJ) relaxations and vibrations, in the DFT code (12 atoms): 16 s on 4 vCPUs (AMD EPYC).", "single points in four functionals, with PBE0's charges and bond orders, in the DFT code (12 atoms): 53 s on 4 vCPUs (AMD EPYC).", "PBE0 single points without and with spin–orbit coupling, in the DFT code, 3 runs (41 to 53 atoms): 36 to 61 s each on 16 vCPUs (AMD EPYC).", "PBE0 single points without and with spin–orbit coupling, in the DFT code (12 atoms): 4 s on 4 vCPUs (AMD EPYC).", "search for the saddle point, with the learned potential OrbMol-v2 (53 atoms): 1,308 s on 4 vCPUs (Intel Xeon).", "PBE0-D3(BJ) saddle search and vibrations, in the DFT code (53 atoms): 1,003 s on 32 vCPUs (AMD EPYC)."]}